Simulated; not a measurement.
{"formula": "CoBO3", "space_group": "R-3c", "property": "lattice thermal conductivity", "of": {"temperature_K": 600}, "method": {"name": "the phonons' Boltzmann equation with three-phonon, four-phonon and isotope scattering, and wave-like tunnelling between branches, on forces from r²SCAN+U", "program": "The DFT code, phono3py 4.13 and FourPhonon 1.3, with our own scripts for the force constants", "known_error": "In our test of r²SCAN near 300 K on 44 crystals that are bonded in three dimensions, it lay typically 13% above single crystals' measured values and 50% above polycrystals', and one in ten was off by a factor of 2."}, "notes": ["The conductivity is a mean over directions, for the perfect lattice as it is at 0 K, whether or not that survives to this temperature.", "The force constants were fitted to the forces in 96 randomly displaced supercells, with Born charges found by perturbation theory with r²SCAN+U.", "The strongest bonds set the cubic forces' share, which says little of a loosely held atom.", "The carriers' medians are weighted by the heat that each mode carries, and that of the free path needn't be the product of the other two. These medians follow whichever modes still carry the heat, so more scattering can raise them.", "Branches are counted from the lowest at each wavevector.", "The phonons' mesh has 1,089 wavevectors, and a listed mode's share of the heat is that of all its equivalent wavevectors together. The modes nearest Γ also stand for the longer waves that the mesh misses, so their shares, and those of the lowest frequencies, depend on the mesh.", "Tunnelling between branches is in the conductivity, and is left out of the shares of the heat and of the medians.", "The grains' walls are taken to scatter every phonon.", "The crystal is taken as perfectly ordered, and any mixing of its elements on one kind of site, as in a solid solution, would usually lower the conductivity, and greatly if their masses differ widely.", "Wavevectors q are in the reciprocal axes of the conventional cell.", "The remaining notes are on the crystal's structure and ground state.", "In a compound of low-spin Fe, Co or Ni without moments, the gap in r²SCAN+U can be too wide as well as too narrow."], "values": {"conductivity_W_per_m_K": 29, "conductivity_by_axis_W_per_m_K": {"a": 30, "b": 30, "c": 28}, "isotopically_pure_conductivity_W_per_m_K": 30, "conductivity_in_100_nm_grains_W_per_m_K": 19, "frequency_below_which_heat_is_carried_in_100_nm_grains_cm-1": {"50%": 187, "90%": 354}, "percent_of_heat_by_the_lowest_three_branches_in_100_nm_grains": 68, "lattice_thermal_diffusivity_mm2_per_s": 6.8, "isochoric_heat_capacity_MJ_per_m3_K": 4.35, "heat_carriers": {"median_free_path_nm": 54, "median_speed_km_per_s": 5.4, "median_lifetime_ps": 8.4, "percent_of_heat_capacity_that_carries_half_the_heat": 1.3}, "frequency_below_which_heat_is_carried_cm-1": {"50%": 146, "90%": 328}, "percent_of_heat_by_frequency_cm-1": {"0 to 50": 6, "50 to 100": 25, "100 to 150": 21, "150 to 200": 16, "200 to 250": 8, "250 to 300": 10, "300 to 350": 7, "350 to 400": 4, "over 400": 3}, "percent_of_heat_by_branch": {"1": 24, "2": 29, "3": 24, "4": 4, "5": 4, "6": 3, "7 to 30": 11}, "modes_that_carry_the_most_heat": [{"branch": 3, "at": "q = (1/11, 0, 0)", "equivalent_wavevectors": 6, "frequency_cm-1": 82, "speed_km_per_s": 10, "lifetime_ps": 25, "percent_of_heat": 4.6}, {"branch": 2, "at": "q = (1/11, 0, 0)", "equivalent_wavevectors": 6, "frequency_cm-1": 50, "speed_km_per_s": 6.5, "lifetime_ps": 59, "percent_of_heat": 4.3}, {"branch": 3, "at": "q = (0, 1/11, 1/3)", "equivalent_wavevectors": 6, "frequency_cm-1": 99, "speed_km_per_s": 8.6, "lifetime_ps": 21, "percent_of_heat": 2.5}, {"branch": 3, "at": "q = (0, 0, 1/3)", "equivalent_wavevectors": 2, "frequency_cm-1": 66, "speed_km_per_s": 8.1, "lifetime_ps": 54, "percent_of_heat": 2.4}, {"branch": 1, "at": "q = (1/11, 0, 1/3)", "equivalent_wavevectors": 6, "frequency_cm-1": 57, "speed_km_per_s": 5.2, "lifetime_ps": 44, "percent_of_heat": 1.9}, {"branch": 3, "at": "q = (1/11, 0, 1/3)", "equivalent_wavevectors": 6, "frequency_cm-1": 110, "speed_km_per_s": 9.7, "lifetime_ps": 12, "percent_of_heat": 1.8}, {"branch": 3, "at": "q = (1/11, 1/11, 0)", "equivalent_wavevectors": 6, "frequency_cm-1": 140, "speed_km_per_s": 9.9, "lifetime_ps": 13, "percent_of_heat": 1.7}, {"branch": 2, "at": "q = (1/11, 1/11, 1/3)", "equivalent_wavevectors": 12, "frequency_cm-1": 96, "speed_km_per_s": 6.4, "lifetime_ps": 16, "percent_of_heat": 1.7}], "heat_capacity_weighted_anharmonic_linewidth_percent_of_frequency": 1.1, "cubic_forces_at_classical_thermal_displacements_percent_of_harmonic": 17, "four_phonon_percent_of_heat_carrying_phonons_scattering": 5, "tunnelling_percent_of_conductivity": 2}, "structure": {"cell": {"a": 4.456, "c": 13.67}, "sites": [["Co", "6b", 0, 0, 0], ["B", "6a", 0, 0, 0.25], ["O", "18e", 0.3081, 0, 0.25]], "relaxed_in": "r²SCAN+U (U = 2.3 eV on Co)", "starting_structure": "a calculated one from the Open Quantum Materials Database"}, "ground_state": {"method": "r²SCAN+U", "program": "dft", "energy_above_hull_meV_per_atom": 49, "magnetic_order": "none"}, "notes_on_the_results": {"notes": ["The conductivity would be 5% higher without four-phonon scattering, and unchanged in the relaxation-time approximation.", "Our own correction for the longest sound waves, which phono3py's mesh samples poorly, gives 10% of the conductivity.", "By the fitted force constants, the lowest optical mode at Γ is 298 cm⁻¹, moving the atoms mostly along c, with 96% of its kinetic energy on O; and the lowest mode of the waves that double the cell, at q = (0, 0, 3/2), is 195 cm⁻¹, moving the atoms mostly perpendicular to c, with 48% of its kinetic energy on Co and 43% on O. A mode can be low because its atoms are heavy, so these shares needn't show which atom is held most loosely.", "A separate calculation of its harmonic spectrum, by frozen waves, found no imaginary mode at its own wavevectors."]}, "run_times": {"this_property": ["Drawing of randomly displaced supercells: 1 s on 4 vCPUs (AMD EPYC).", "r²SCAN+U single point, 76 runs: from 7 s (50 atoms, 18 k-points) to 19 s (50 atoms, 50 k-points) on 16 vCPUs, summing to 12 min.", "r²SCAN+U single point, 24 runs: from 11 s (30 atoms, 24 k-points) to 18 s (40 atoms, 16 k-points) on 4 vCPUs (AMD EPYC), summing to 6.1 min.", "r²SCAN+U DFPT permittivity and Born charges with their ground state (10 atoms, 200 k-points, further k-points of its own for the field's response): 14 s on 16 vCPUs (AMD EPYC).", "phono3py and FourPhonon, phonon Boltzmann transport with three-phonon scattering and randomly sampled four-phonon processes, after a fit of force constants to given forces (10 atoms, 1,089 three-phonon q-points): 10 min on 16 vCPUs (AMD EPYC).", "Together these used 6.5 vCPU-hours."]}}